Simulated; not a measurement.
{"formula": "C12H2F8N2", "space_group": "P2_1/c", "property": "effective masses", "method": {"name": "r²SCAN+rVV10 without spin–orbit coupling or phonons, as the bare bands' conductivity masses, averaged over each edge's carriers at 300 K", "program": "The DFT code and BoltzTraP2 26.3.1"}, "notes": ["A carrier's mass is the harmonic mean over directions.", "The distance to the next band is the least at one k-point, among the states within 0.1 eV of the edge.", "Values are capped at 50 mₑ. A heavier mass is only rough, and the interpolation's noise can make it far too light.", "Coordinates of k are in the reciprocal axes of the conventional cell."], "caution": "Some of these results are doubtful; see the notes after them.", "structure": {"cell": {"a": 6.059, "b": 9.566, "c": 10.425, "beta": 120.29}, "sites": [["C", "4e", 0.1001, 0.1656, 0.1892], ["C", "4e", 0.1148, 0.1947, 0.6612], ["C", "4e", 0.2215, 0.0645, 0.1526], ["C", "4e", 0.2576, 0.1586, 0.5967], ["C", "4e", 0.3589, 0.0991, 0.0813], ["C", "4e", 0.3789, 0.2422, 0.0573], ["H", "4e", 0.0199, 0.1158, 0.6901], ["N", "4e", 0.4591, 0.5141, 0.5436], ["F", "4e", 0.0304, 0.6264, 0.2443], ["F", "4e", 0.2015, 0.569, 0.6825], ["F", "4e", 0.2827, 0.024, 0.5719], ["F", "4e", 0.4815, 0.7128, 1]], "relaxed_in": "r²SCAN+rVV10", "starting_structure": "a measured one from the Crystallography Open Database"}, "values": {"electron_mass_mₑ": 1.7, "electron_masses_by_direction_mₑ": {"at 10° from [10−1]": 1.0, "along b": 2.0, "at 23° from [101]": 3.1}, "electron_density_of_states_mass_mₑ": 1.7, "effective_density_of_conduction_states_at_300_K_per_cm3": 5.6e+19, "conduction_bottom_at": "zone-boundary point k = (0.5, 0, 0)", "distance_to_the_next_conduction_band_eV": 0.2, "hole_mass_mₑ": 20, "hole_masses_by_direction_mₑ": {"along c": 14, "along b": 14, "normal to the bc plane": "over 50"}, "hole_density_of_states_mass_mₑ": 23, "effective_density_of_valence_states_at_300_K_per_cm3": 2.8e+21, "valence_top_at": "zone-boundary point k = (0.5, 0, −0.5)", "distance_to_the_next_valence_band_eV": 0.0}, "ground_state": {"method": "r²SCAN+rVV10", "program": "dft", "energy_above_hull_meV_per_atom": 382, "magnetic_order": "none"}, "notes_on_the_results": {"notes": ["Holes, whose edge lies at the zone-boundary point k = (0.5, 0, −0.5): 13.6 mₑ along c, 14.5 along b and 220 normal to the bc plane, with a harmonic mean of 20.4. Their density-of-states mass, with all bands and valleys, is 23.4 mₑ. Two bands meet at the edge, to within 5 meV.", "The remaining notes are on the crystal's structure and ground state.", "Its volume ends 5% smaller than in the measured structure from which it began. The calculation leaves out thermal and zero-point expansion.", "In our tests on crystals of molecules, so narrow a gap in r²SCAN+rVV10 was typically 25 to 40% narrower than HSE06's, which may itself be too narrow."], "on_the_method": {"known_error": "We have no test on crystals of molecules or on bands as narrow as its holes', whose masses depend strongly on the functional, and whose real carriers often hop as small polarons."}}, "run_times": {"this_property": ["r²SCAN+rVV10 single point with band energies, 6 runs (48 atoms, 20 k-points): from 6 s (bands at 1 k-point) to 1.9 min (bands at 320 k-points) on 16 vCPUs, summing to 4.8 min.", "BoltzTraP2, band interpolation and Boltzmann transport (48 atoms, 7 bands, 447 irreducible k-points): 5 s on 4 vCPUs (AMD EPYC).", "Together these used 77 vCPU-minutes."]}}